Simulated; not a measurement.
{"reaction": "FeCp(SiH3)(CO)2 → FeCp(SiH3)(CO) + CO", "what": "Loss of CO from dicarbonyl(cyclopentadienyl)(silyl)iron as a neutral molecule, in the gas", "ligands": {"Cp": "cyclopentadienyl", "SiH3": "silyl", "CO": "carbonyl"}, "about": "Each species is calculated as one uncharged molecule in vacuum, in its lowest form found, whatever its form in a real solid, liquid or vapour. Molecules are chosen to fill series, and some have never been made.", "series": ["Loss of CO from FeCp(CO)2Z as a neutral molecule, in the gas"], "method": {"program": "The DFT code, in Gaussian basis sets, with all electrons and scalar relativity (X2C).", "structures": "Shapes, conformers and spins were searched with the learned potential OrbMol-v2. The lowest few of each spin were then relaxed in PBE0-D3(BJ), which also gave the harmonic vibrations. That used x2c-TZVPPall on C and H, and the energies' basis on other atoms.", "energies": "Single points on those structures, each with a search for lower electronic states, in x2c-TZVPPall (quadruple zeta from K on) with added diffuse functions, and with no counterpoise correction. Open shells are unrestricted, and so is a singlet where that lowers it. Each species has the spin that is lowest in ωB97M-V, which is the main method. ωB97M(2) is a double hybrid. Its second-order term can fail badly for a partly filled d shell, above all in the first row.", "CCSD(T)": "On restricted Hartree–Fock orbitals, in x2c-TZVPPall, plus MP2's change on going to x2c-QZVPPall with added diffuse functions. Hf to Hg instead have cc-pwCVTZ-PP and cc-pwCVQZ-PP, with core potentials. The valence is correlated, with any shells just under it, and the rest is frozen. It isn't extrapolated to a complete basis.", "thermal_terms": "An ideal gas at 1 bar, of rigid rotors with PBE0-D3(BJ)'s unscaled harmonic vibrations. The entropy of modes under about 100 cm⁻¹ is damped by Grimme's formula. Only one conformer counts, so entropies and free energies of floppy molecules are rough. All the methods share these terms, and the spin–orbit shift.", "charges_and_bond_orders": "Intrinsic charges and spin populations come from the DFT code's own form of intrinsic atomic orbitals, and bond orders are Wiberg–Mayer indices in similar orbitals.", "spin_orbit_coupling": "Only degenerate radicals' first-order lowering is counted, from their PBE0 orbitals, or for a free atom from the DFT code's built-in PBE atom."}, "check_against_measurements": "On 25 measured binding enthalpies of neutral ligands (mostly CO on transition metals, and amines and ethers on group 13), ωB97M-V is off by a mean of 13 kJ/mol (12%), and misses the marks that were set beforehand. Its changes between like molecules are 52% off, and 23 of the 27 clear ones have the right sign. The other methods' mean errors are PBE0-D3(BJ) 14% (a miss), r²SCAN-D4 17% (a miss), ωB97M(2) 27% (a miss), CCSD(T) 9.9% on 18. CCSD(T)'s leaves out 2 cases with a free Cu atom or opposed spins, withheld by a rule made after this check showed that such values can be far off.", "check_of_the_search": "Of 139 random reactions that were searched again, with 2.5 times the effort and other random starts, 0 of 263 species and 2 of 32 saddles came out over 4 kJ/mol lower. The largest fall in a barrier was 41 kJ/mol (13%). The reaction enthalpies moved by a mean of 0.1 kJ/mol (0.04%). That leaves out 1 whose repeat hadn't ended.", "doubts": ["Some of these results are doubtful; see the notes after them."], "products_less_reactants": {"enthalpy_at_298_K_kJ_per_mol": {"ωB97M-V": 164.0, "PBE0-D3(BJ)": 183.6, "r²SCAN-D4": 234.1, "ωB97M(2)": 352.9, "CCSD(T)": 219.9}, "agreement": "The 5 values agree on its sign. They span 189 kJ/mol, or 115% of ωB97M-V's.", "its_parts_kJ_per_mol": {"ωB97M-V electronic energy": 175.5, "spin–orbit shift": 0.0, "PBE0-D3(BJ) zero-point energy": -17.1, "heating to 298 K": 5.6}, "PBE0-D3(BJ)_entropy_at_298_K_J_per_mol_K": 190, "ωB97M-V_Gibbs_energy_at_1_bar_kJ_per_mol": {"298 K": 107, "500 K": 69, "700 K": 32}, "D3(BJ)_dispersion's_part_of_PBE0's_value_kJ_per_mol": 14.2}, "the_broken_bond_in_PBE0-D3(BJ)": {"ligand": "CO", "distances_Å": {"Fe–C": 1.738}, "bond_order": 0.96, "relaxed_force_constant_N_per_m": 360, "ligand's_intrinsic_charge_e": -0.1, "ligand's_Bader_charge_e": -0.21, "electronic_energy_to_part_the_unrelaxed_fragments_kJ_per_mol": 221, "their_relaxation_afterwards_kJ_per_mol": {"the rest": -24, "the ligand": -2}}, "ceilings_on_the_rate": {"method": "A rough ceiling, as no path was searched: the equilibrium constant, times the rate at which the two products would rejoin if every collision of hard spheres 5 Å across did so, and at most kT/h. A barrier to rejoining, a change of spin or the need to line up makes the real rate lower, perhaps by powers of ten. It's the forward rate alone, in the high-pressure limit, so a small molecule at a reactor's pressure can be far slower, and a surface far faster. The rates aren't checked against measurements, and an error of 10 kJ/mol changes one 8-fold at 300 °C. The methods share their entropies, whose error can be tenfold too, and isn't in the spread.", "200 °C": {"log10_of_the_rate_per_s": {"ωB97M-V": 1.7, "PBE0-D3(BJ)": -0.5, "r²SCAN-D4": -6.1, "ωB97M(2)": -19.2, "CCSD(T)": -4.5}, "spread_across_methods_in_powers_of_ten": 20.9, "in_ωB97M-V": {"set_by": "the products' parting", "ΔH_kJ_per_mol": 164, "log10_of_the_prefactor_of_exp(−ΔH/RT)_per_s": 19.8}}, "300 °C": {"log10_of_the_rate_per_s": {"ωB97M-V": 4.8, "PBE0-D3(BJ)": 3.0, "r²SCAN-D4": -1.6, "ωB97M(2)": -12.4, "CCSD(T)": -0.3}, "spread_across_methods_in_powers_of_ten": 17.2, "in_ωB97M-V": {"set_by": "the products' parting", "ΔH_kJ_per_mol": 164, "log10_of_the_prefactor_of_exp(−ΔH/RT)_per_s": 19.7}}, "400 °C": {"log10_of_the_rate_per_s": {"ωB97M-V": 7.0, "PBE0-D3(BJ)": 5.4, "r²SCAN-D4": 1.5, "ωB97M(2)": -7.7, "CCSD(T)": 2.6}, "spread_across_methods_in_powers_of_ten": 14.7, "in_ωB97M-V": {"set_by": "the products' parting", "ΔH_kJ_per_mol": 163, "log10_of_the_prefactor_of_exp(−ΔH/RT)_per_s": 19.6}}}, "species": [{"species": "FeCp(SiH3)(CO)2", "name": "dicarbonyl(cyclopentadienyl)(silyl)iron", "formula": "C7H8FeO2Si", "spin": "singlet", "spins_tried": ["singlet", "triplet", "quintet"], "starts_relaxed": {"by the learned potential": 38, "by DFT, until clearly higher": 5}, "in_PBE0-D3(BJ)": {"bonds_to_the_centre": [{"ligand": "Cp", "count": 1, "binds": "by 5 of its 5 possible donor atoms", "distances_Å": {"Fe–C": [2.078, 2.078, 2.079, 2.087, 2.087]}, "sum_of_those_bonds'_orders": 1.25, "ligand's_intrinsic_charge_e": -0.25}, {"ligand": "SiH3", "count": 1, "distances_Å": {"Fe–Si": 2.282}, "bond_order": 0.63, "relaxed_force_constant_N_per_m": 158, "ligand's_intrinsic_charge_e": -0.11}, {"ligand": "CO", "count": 2, "distances_Å": {"Fe–C": 1.738}, "bond_order": 0.96, "relaxed_force_constant_N_per_m": 360, "ligand's_intrinsic_charge_e": -0.1}], "angles_degrees": {"C–Fe–C": [94], "C–Fe–Cp": [129], "C–Fe–Si": [85], "Cp–Fe–Si": [120]}, "centre's_charge_e": {"intrinsic": 0.57, "Bader": 0.45}, "dipole_moment_D": 3.83, "highest_filled_level_eV": -7.03, "orbital_gap_eV": 6.2, "zero_point_energy_kJ_per_mol": 339.3, "entropy_at_298_K_J_per_mol_K": 436, "strongest_harmonic_infrared_bands_[cm⁻¹,km/mol]": [[908, 304], [2077, 836], [2114, 692], [2164, 245], [2185, 220]], "atoms_Å": "Fe 0.000 0.000 0.000; C 1.784 -0.867 0.619; C 1.599 0.379 1.285; C 0.402 0.306 2.025; C -0.165 -0.986 1.822; C 0.696 -1.709 0.959; H 2.600 -1.123 -0.037; H 2.250 1.236 1.214; H -0.026 1.098 2.619; H -1.090 -1.347 2.241; H 0.551 -2.724 0.625; Si -0.854 -1.462 -1.530; H -1.591 -0.826 -2.660; H 0.219 -2.297 -2.151; H -1.809 -2.422 -0.898; C 0.588 0.876 -1.381; O 0.999 1.447 -2.283; C -1.569 0.746 -0.051; O -2.604 1.231 -0.060"}}, {"species": "FeCp(SiH3)(CO)", "name": "carbonyl(cyclopentadienyl)(silyl)iron", "formula": "C6H8FeOSi", "spin": "triplet", "⟨S²⟩_in_ωB97M-V": 2.07, "spins_tried": ["singlet", "triplet", "quintet"], "electronic_energies_of_other_low_spins_over_this_one_kJ_per_mol": {"broken-symmetry singlet (a mixture of spins, with ⟨S²⟩ = 0.71 in ωB97M-V)": {"ωB97M-V": 37.2, "PBE0-D3(BJ)": 39.1, "r²SCAN-D4": 21.2, "ωB97M(2)": -7.6}}, "starts_relaxed": {"by the learned potential": 126, "by DFT, until clearly higher": 9}, "in_PBE0-D3(BJ)": {"bonds_to_the_centre": [{"ligand": "Cp", "count": 1, "binds": "by 5 of its 5 possible donor atoms", "distances_Å": {"Fe–C": [2.112, 2.114, 2.155, 2.222, 2.232]}, "sum_of_those_bonds'_orders": 0.93, "ligand's_intrinsic_charge_e": -0.46}, {"ligand": "SiH3", "count": 1, "distances_Å": {"Fe–Si": 2.342}, "bond_order": 0.67, "relaxed_force_constant_N_per_m": 130, "ligand's_intrinsic_charge_e": -0.2}, {"ligand": "CO", "count": 1, "distances_Å": {"Fe–C": 1.758}, "bond_order": 0.99, "relaxed_force_constant_N_per_m": 316, "ligand's_intrinsic_charge_e": -0.16}], "angles_degrees": {"C–Fe–Cp": [138], "C–Fe–Si": [85], "Cp–Fe–Si": [125]}, "centre's_charge_e": {"intrinsic": 0.83, "Bader": 0.62}, "centre's_intrinsic_spin_population": 2.2, "dipole_moment_D": 2.83, "highest_filled_level_eV": -6.55, "orbital_gap_eV": 4.54, "zero_point_energy_kJ_per_mol": 308.8, "entropy_at_298_K_J_per_mol_K": 429, "strongest_harmonic_infrared_bands_[cm⁻¹,km/mol]": [[873, 265], [2083, 935], [2152, 89], [2173, 92], [2192, 182]], "atoms_Å": "Fe 0.000 0.000 0.000; C 1.581 1.314 -0.482; C 0.744 2.054 0.405; C 0.690 1.367 1.623; C 1.513 0.207 1.521; C 2.092 0.195 0.231; H 1.842 1.600 -1.489; H 0.198 2.950 0.156; H 0.102 1.646 2.484; H 1.679 -0.516 2.304; H 2.782 -0.540 -0.153; Si -1.027 0.291 -2.084; H -0.205 -0.476 -3.073; H -0.991 1.720 -2.517; H -2.434 -0.167 -2.261; C -1.575 -0.583 0.521; O -2.610 -0.933 0.859"}}, {"species": "CO", "name": "carbon monoxide", "formula": "CO", "smiles": "[C-]#[O+]", "spin": "singlet"}], "notes_on_the_results": {"doubts": ["ωB97M-V's reaction energy is 56 kJ/mol below CCSD(T)'s 231 (both electronic), so the main value is unsure.", "The reaction energy by ωB97M(2) lies 119 kJ/mol outside the range of ωB97M-V, PBE0-D3(BJ) and r²SCAN-D4. Either side may be wrong, as where one determinant describes a species badly.", "The methods disagree on the spin of FeCp(SiH3)(CO): the broken-symmetry singlet (a mixture of spins, with ⟨S²⟩ = 0.71 in ωB97M-V) is lower in ωB97M(2). Every value is for the triplet.", "CCSD(T) is unsure for FeCp(SiH3)(CO)2, whose T1 diagnostic is 0.051.", "CCSD(T) is unsure for FeCp(SiH3)(CO), whose T1 diagnostic is 0.052."]}, "run_times": ["search over shapes, conformers and spins, with the learned potential OrbMol-v2, 3 runs (2 to 19 atoms): 11 to 413 s each on 4 vCPUs (AMD EPYC, Intel Xeon).", "PBE0-D3(BJ) relaxations and vibrations, in the DFT code, 2 runs (17 to 19 atoms): 1,270 to 2,862 s each on 8 vCPUs (AMD EPYC).", "single points in four functionals, with PBE0's charges and bond orders, in the DFT code, 3 runs (17 to 19 atoms): 516 to 708 s each on 8 vCPUs (AMD EPYC).", "PBE0-D3(BJ) relaxations and vibrations, in the DFT code (2 atoms): 6 s on 4 vCPUs (AMD EPYC).", "single points in four functionals, with PBE0's charges and bond orders, in the DFT code (2 atoms): 9 s on 4 vCPUs (AMD EPYC).", "CCSD(T) in a triple-zeta basis, and MP2 in a quadruple-zeta one, in the DFT code, 2 runs (17 to 19 atoms): 35 to 98 s each on one H200.", "CCSD(T) in a triple-zeta basis, and MP2 in a quadruple-zeta one, in the DFT code (2 atoms): 3 s on 4 vCPUs (AMD EPYC).", "PBE0-D3(BJ) single points of the two unrelaxed fragments, in the DFT code (17 atoms): 25 s on 8 vCPUs (AMD EPYC)."]}